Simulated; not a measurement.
{"material": "amorphous GeO₂", "defect": "Ag in place of Ge", "method": "These results are calculated by density functional theory, in the hybrid HSE06 unless a key names another functional. The film is modelled by 6 periodic cells, with no surface, which were chosen from 11 for a low energy and a wide gap. First the learned potential PET-MAD-S 1.6 quenched them from the melt at about 60 K/ps, with springs to keep hot anions from pairing. r²SCAN then aged each by keeping whichever of over 100 local disturbances lowered it, and r²SCAN+rVV10 relaxed it to zero stress. Plain r²SCAN then relaxed its atoms once more. Each site is a random Ge atom of a cell. The film only relaxes about the defect, and isn't melted or annealed with it, so an impurity that was there during growth may be bonded otherwise. Our plane-wave PAW DFT code relaxed each charge at fixed volume and spin, first in r²SCAN (500 eV) from distorted starts and from the neighbouring charges' structures, and then in HSE06 (450 eV) from the best of those, at the k-point (¼, ¼, ¼), with Γ too for the band edges. Spin–orbit coupling and zero-point motion are left out. Charged cells have Kumagai and Oba's correction, and vertical levels that of Gake et al., both in our own code, with the film's dielectric constants from perturbation theory in r²SCAN, at Γ in one to three of its cells. A carrier that is trapped away from the defect gets a point charge of its own, even in a neutral cell. Where such a neutral has one pair and no spin, the defect's point charge is shifted by the dipole of the ions' moves. With a distant carrier the correction is rough, and can be off by more than the error stated below.", "known_error": "In our tests, mostly on vacancies, H and main-group guests in oxides and nitrides, a site's thermodynamic level in HSE06 moved by 0.05 eV in VASP at the same structures (root mean square), by 0.2 in a cell four times as large, and by 0.2 with 60% more starts, which moved a mean of six sites by 0.1. Most hardly moved, and a few by 1 eV or more. Those starts moved HSE06's vertical levels by 0.4 eV, and formation energies in both HSE06 and r²SCAN by 0.2, apart from two sites in Si₃N₄. Where we compared them, HSE06's gaps of such cells lay from about 1.5 eV under measured ones (SiO₂ and AlN) to about 1 over (Nb₂O₅), so whether a level near an edge is in a real film's gap isn't settled.", "check_against_measurements": "In HSE06, eleven vertical levels in amorphous oxides were 0.9 eV from measured absorption, photoemission and detrapping energies (root mean square), which misses our bar of 0.6, though an absorption also has the attraction that these leave out. The error in a change was 1.2 eV, against 2.1 for predicting none. HSE06's thermodynamic levels in two silicate glasses failed against redox potentials in melts: under 80% of pairs were in order, and changes were worse than predicting none. A melt compensates each charge and these cells don't, and the errors follow the defect's charge, by about 1 eV for each unit.", "definitions": "A level is the Fermi level at which two relaxed charges are equal in energy, whatever barrier lies between them. A vertical level keeps the atoms of its first charge, and has no attraction between electron and hole. Each method's edges are its own highest filled and lowest empty levels of the same cell with nothing added. They can be tail states, and they and the film's own traps can lie on the miscoordinated atoms that a fast quench leaves. U is the level at which a charge gains an electron less that at which it loses one. It is given only at sites where every carrier is on or beside the defect, and the spin on the Ag changes in both steps with no bond between anions made or broken, so its mean needn't be the difference of the mean levels. A carrier counts as spread if under about half of it lies in a sphere of 15 atoms' volume. So small a cell can't hold a shallow, hydrogen-like state. A state with no unpaired electron is spin-restricted. Each method has its own state of each charge, which is the lowest that it found before any correction, except that one with a spread carrier has to be 0.7 eV lower to count, and one with a carrier trapped elsewhere 0.5 eV. Charges that weren't tried can be lower, as the film itself can trap further carriers. A bond is any contact within 0.45 Å of the covalent radii's sum that no third atom bridges at over 80°. But two cations, or two anions, that have two N or O neighbours in common count as bonded only if they share a filled orbital near the gap. Formation energies have the Fermi level at the method's own valence edge, and exchange atoms with fcc Ag and Ge. They leave out what the glass itself gained, where undoing the defect shows a gain. If the Ag held all the change, its formal valence would be the charge plus 4. An atom's spin or share is that in its Voronoi cell. Where a state lists contacts between the film's cations, two that have an N or O neighbour in common appear only if they share a filled orbital near the gap. A real bond can be missing from that list.", "charges_tried": ["0", "−1", "−2"], "charges_left_out_as_too_large_for_the_cell": ["−3"], "site": "4 of 6", "place_angstrom": [0.16, 8.13, 9.55], "bonds_of_the_Ge_that_was_there_in_r2scan": "O at 1.73, O at 1.75, O at 1.76, O at 1.79 Å", "the_host_cells_atoms_by_number_of_bonds_in_r2scan": {"Ge": {"4": 35, "5": 1}, "O": {"2": 71, "3": 1}}, "structure_before_relaxing_made_from_the_r2scan_host": {"lattice_angstrom": [[11.869, 0.055, -0.05], [0.055, 12.059, -0.165], [-0.05, -0.165, 12.231]], "positions_angstrom": {"Ge1": [2.55, 2.88, 2.69], "Ge2": [2.22, 9.86, 6.77], "Ge3": [2.23, 8.12, 4.3], "Ge4": [9.19, 2.96, 6.04], "Ge5": [11.21, 7.44, 3.66], "Ge6": [11.16, 3.97, 8.07], "Ge7": [5.9, 1.23, 11.0], "Ge8": [8.82, 8.25, 9.52], "Ge9": [4.68, 5.85, 8.45], "Ge10": [6.89, 10.37, 10.67], "Ge11": [6.5, 4.24, 6.69], "Ge12": [1.86, 4.73, -0.04], "Ge13": [11.54, 9.73, 1.49], "Ge14": [11.7, 7.22, 0.14], "Ge15": [7.9, 3.45, 0.23], "Ge16": [6.11, 8.48, 0.77], "Ge17": [5.13, 2.55, 4.39], "Ge18": [2.1, 11.96, 1.6], "Ge19": [2.7, 9.53, 9.87], "Ge20": [6.92, 7.27, 6.94], "Ge21": [1.34, 5.29, 4.46], "Ge22": [8.05, 2.07, 3.3], "Ge23": [4.08, 11.91, 5.46], "Ge24": [1.48, 6.04, 7.77], "Ge25": [4.33, 10.14, 2.8], "Ge26": [8.66, 8.74, 4.87], "Ge27": [9.0, 0.45, 7.82], "Ge28": [9.6, 11.22, 3.54], "Ge29": [2.97, 0.39, 11.22], "Ge30": [4.07, 6.73, 11.26], "Ge31": [6.05, 11.85, 8.08], "Ge32": [10.84, 10.35, 6.32], "Ge33": [8.56, 6.64, -0.04], "Ge34": [0.94, 2.29, 9.94], "Ge35": [9.85, 2.2, 10.27], "O36": [4.37, 1.22, 11.84], "O37": [3.28, 5.21, 11.53], "O38": [9.49, 7.68, 3.72], "O39": [2.87, 8.48, 5.87], "O40": [5.21, 7.05, 7.27], "O41": [9.08, 0.69, 3.06], "O42": [11.48, 9.03, -0.09], "O43": [8.48, 9.67, 10.5], "O44": [2.34, 1.27, 9.86], "O45": [1.59, 5.37, 6.18], "O46": [4.82, 11.51, 6.96], "O47": [8.25, 10.3, 4.19], "O48": [10.06, 11.11, 7.69], "O49": [2.01, 1.22, 2.9], "O50": [0.86, 10.82, 2.06], "O51": [10.17, 6.46, 0.57], "O52": [7.54, 5.65, 6.63], "O53": [7.71, 5.16, 0.26], "O54": [5.86, 9.32, 11.59], "O55": [7.14, 8.13, 5.43], "O56": [6.97, 11.96, 11.39], "O57": [2.97, 5.57, 8.55], "O58": [11.41, 1.43, 10.43], "O59": [11.81, 8.03, 2.08], "O60": [10.42, 8.44, 8.9], "O61": [5.25, 6.39, 10.01], "O62": [7.65, 2.96, 6.9], "O63": [6.16, 10.44, 9.09], "O64": [4.88, 11.04, 4.17], "O65": [0.99, 5.97, 0.82], "O66": [6.55, 1.58, 4.04], "O67": [5.6, 1.16, 9.27], "O68": [3.53, 10.83, 10.68], "O69": [0.2, 6.82, 10.7], "O70": [10.42, 4.11, 6.49], "O71": [7.63, 2.86, 1.83], "O72": [0.49, 8.37, 4.62], "O73": [2.22, 3.44, 1.09], "O74": [8.57, 6.8, 10.47], "O75": [0.52, 10.03, 7.06], "O76": [4.27, 3.02, 2.95], "O77": [3.05, 8.03, 10.7], "O78": [5.58, 4.02, 5.22], "O79": [4.06, 1.57, 5.38], "O80": [1.22, 7.71, 8.17], "O81": [4.9, 7.24, 0.55], "O82": [5.77, 9.34, 2.24], "O83": [9.91, 8.88, 6.08], "O84": [9.36, 2.65, 11.87], "O85": [0.59, 2.75, 8.27], "O86": [3.69, 11.22, 1.59], "O87": [1.74, 0.5, 0.17], "O88": [1.66, 3.67, 3.96], "O89": [2.48, 11.26, 5.71], "O90": [5.43, 4.32, 8.06], "O91": [10.85, 11.23, 4.78], "O92": [9.81, 1.43, 6.62], "O93": [7.74, 8.15, 8.17], "O94": [8.78, 1.07, 9.45], "O95": [2.99, 9.04, 3.05], "O96": [2.46, 6.46, 3.79], "O97": [8.94, 3.17, 4.34], "O98": [7.73, 7.87, 0.89], "O99": [10.05, 10.32, 2.1], "O100": [0.96, 9.63, 10.01], "O101": [9.92, 3.64, 9.26], "O102": [11.85, 5.51, 8.38], "O103": [7.47, 12.08, 7.09], "O104": [0.98, 3.76, 10.89], "O105": [3.17, 9.77, 8.22], "O106": [11.57, 5.76, 3.92], "O107": [6.6, 2.77, 11.36], "Ag108": [0.16, 8.13, 9.55]}}, "gap_in_hse06_ev": 5.14, "gap_in_r2scan_ev": 3.87, "levels": [{"charges": "0/−1", "above_valence_edge_in_hse06_ev": 2.86, "below_conduction_edge_in_hse06_ev": 2.27, "above_valence_edge_in_r2scan_ev": 1.99, "notes_on_hse06": ["Here the spin changes on the atoms beside the Ag, and hardly on the Ag itself."]}, {"charges": "−1/−2", "above_valence_edge_in_hse06_ev": 4.26, "below_conduction_edge_in_hse06_ev": 0.88, "above_valence_edge_in_r2scan_ev": 3.0}], "vertical_levels": [{"from_charge": "0", "to_charge": "−1", "above_valence_edge_in_hse06_ev": 5.06, "below_conduction_edge_in_hse06_ev": 0.08}, {"from_charge": "−1", "to_charge": "0", "above_valence_edge_in_hse06_ev": 1.29, "below_conduction_edge_in_hse06_ev": 3.84}, {"from_charge": "−2", "to_charge": "−1", "above_valence_edge_in_hse06_ev": 2.33, "below_conduction_edge_in_hse06_ev": 2.81}], "states_in_hse06": [{"charge": "0", "unpaired_electrons": 1, "carriers": "on or beside the defect", "lowest_of_the_charges_tried_at_fermi_levels": "below 2.86 eV", "formation_energy_in_r2scan_ev": 6.43, "bonds_of_the_added_Ag": "O at 2.35, O at 2.43, O at 2.47, O at 2.49, O at 2.51 Å", "new_bonds_between_anions": ["O69–O100 at 1.30 Å"], "atoms_with_most_spin": [{"atom": "O69", "spin": 0.61, "from_the_added_atom_angstrom": 2.9, "bonds": "O at 1.30 Å"}, {"atom": "O100", "spin": 0.37, "from_the_added_atom_angstrom": 2.9, "bonds": "O at 1.30, Ge at 1.89 Å"}], "other_minima": [{"uncorrected_energy_over_this_in_hse06_ev": 1.87, "unpaired_electrons": 1}, {"uncorrected_energy_over_this_in_hse06_ev": 2.1, "unpaired_electrons": 1}, {"uncorrected_energy_over_this_in_hse06_ev": 2.3, "unpaired_electrons": 3}], "unpaired_electrons_tried_in_either_method": [1, 3], "starts": {"HSE06": 11, "r²SCAN": 22}, "largest_force_ev_per_angstrom": 0.03, "relaxed_positions_of_atoms_that_moved_over_0.15_angstrom": {"Ge1": [2.25, 2.88, 2.63], "Ge2": [2.3, 9.52, 6.88], "Ge4": [9.09, 3.13, 5.93], "Ge5": [11.25, 7.51, 4.0], "Ge6": [11.24, 4.27, 7.96], "Ge7": [5.98, 1.2, 10.83], "Ge8": [8.58, 7.71, 10.0], "Ge9": [4.7, 5.63, 8.74], "Ge11": [6.27, 4.24, 6.46], "Ge12": [1.67, 4.8, -0.16], "Ge13": [11.38, 9.58, 1.57], "Ge14": [11.11, 7.2, -0.47], "Ge16": [6.1, 8.6, 1.01], "Ge17": [4.88, 2.4, 4.32], "Ge18": [1.85, 12.02, 1.41], "Ge19": [3.03, 9.31, 9.85], "Ge20": [6.94, 7.16, 7.2], "Ge23": [4.01, 11.84, 5.58], "Ge24": [1.79, 6.19, 7.6], "Ge25": [4.06, 10.29, 2.76], "Ge26": [8.72, 8.97, 5.42], "Ge27": [9.19, 0.71, 7.89], "Ge29": [2.94, 0.31, 11.04], "Ge30": [4.16, 6.59, 11.47], "Ge31": [6.23, 11.69, 8.05], "Ge32": [11.07, 10.72, 6.48], "Ge33": [8.17, 6.54, 0.48], "Ge34": [1.09, 2.37, 9.78], "Ge35": [9.95, 2.69, 10.27], "O36": [4.4, 1.11, 11.55], "O37": [2.82, 5.86, 12.24], "O38": [9.59, 7.77, 4.46], "O39": [3.23, 8.57, 5.66], "O40": [5.39, 7.08, 7.99], "O41": [9.11, 0.72, 3.35], "O42": [11.26, 8.91, -0.02], "O43": [8.45, 9.42, 10.36], "O44": [2.22, 1.04, 9.61], "O45": [1.99, 5.36, 6.11], "O46": [5.28, 11.4, 6.67], "O47": [8.33, 10.38, 4.48], "O48": [10.67, 11.79, 7.8], "O49": [1.55, 1.28, 2.69], "O50": [0.66, 10.82, 1.69], "O51": [9.88, 6.57, 0.63], "O52": [7.12, 5.75, 6.2], "O53": [7.48, 5.0, 0.89], "O54": [6.05, 9.5, 11.87], "O55": [7.21, 8.47, 6.09], "O56": [7.16, 11.98, 11.16], "O58": [11.5, 1.95, 10.56], "O59": [11.7, 8.08, 2.41], "O60": [10.26, 7.24, 10.18], "O61": [5.05, 5.49, 10.44], "O62": [7.56, 3.12, 6.77], "O63": [6.09, 10.32, 9.15], "O64": [4.59, 11.26, 4.06], "O65": [0.19, 5.68, -0.38], "O66": [6.4, 1.58, 4.0], "O67": [5.75, 1.08, 9.1], "O68": [3.35, 10.67, 10.86], "O69": [1.11, 7.65, 10.61], "O70": [10.33, 4.24, 6.46], "O71": [7.68, 2.34, 1.66], "O72": [0.66, 8.28, 4.94], "O73": [1.71, 3.8, 1.26], "O74": [7.6, 6.77, 11.07], "O75": [0.6, 9.95, 7.21], "O76": [4.0, 2.75, 2.85], "O77": [3.9, 7.93, 10.37], "O78": [5.3, 3.94, 5.06], "O79": [3.94, 1.52, 5.5], "O80": [1.82, 7.89, 7.79], "O81": [5.08, 7.24, 0.64], "O82": [5.53, 9.47, 2.37], "O83": [9.89, 9.4, 6.66], "O84": [9.33, 3.14, 11.81], "O85": [0.59, 2.95, 8.19], "O86": [3.46, 11.35, 1.52], "O87": [1.74, 0.7, 0.0], "O89": [2.51, 11.13, 6.01], "O90": [5.35, 4.24, 7.93], "O91": [11.01, 11.21, 4.8], "O92": [9.63, 1.55, 6.41], "O93": [8.25, 7.27, 8.35], "O94": [8.93, 1.6, 9.36], "O95": [2.74, 9.16, 2.95], "O97": [8.75, 3.3, 4.23], "O98": [7.6, 7.86, 1.48], "O99": [9.95, 10.31, 2.22], "O100": [1.27, 8.92, 10.41], "O101": [10.12, 4.14, 9.29], "O102": [12.02, 5.82, 8.08], "O103": [7.87, 11.75, 7.48], "O104": [1.9, 3.62, 10.68], "O105": [3.28, 9.95, 8.29], "O106": [11.61, 5.82, 4.15], "Ag108": [-0.62, 8.12, 8.32]}}, {"charge": "−1", "unpaired_electrons": 0, "carriers": "on or beside the defect", "lowest_of_the_charges_tried_at_fermi_levels": "above 2.86 eV and below 4.26 eV", "formation_energy_in_r2scan_ev": 8.42, "correction_included_in_hse06_ev": 0.14, "bonds_of_the_added_Ag": "O at 2.26, O at 2.37, O at 2.44 Å", "new_bonds_between_anions": ["O69–O100 at 1.45 Å"], "other_minima": [{"uncorrected_energy_over_this_in_hse06_ev": 0.8, "unpaired_electrons": 0}, {"uncorrected_energy_over_this_in_hse06_ev": 1.37, "unpaired_electrons": 2}], "unpaired_electrons_tried_in_either_method": [0, 2], "starts": {"HSE06": 6, "r²SCAN": 21}, "largest_force_ev_per_angstrom": 0.032, "relaxed_positions_of_atoms_that_moved_over_0.15_angstrom": {"Ge1": [2.23, 2.85, 2.62], "Ge2": [2.29, 9.49, 6.91], "Ge4": [9.1, 3.16, 5.96], "Ge5": [11.27, 7.55, 3.9], "Ge6": [11.23, 4.23, 8.0], "Ge7": [5.99, 1.19, 10.83], "Ge8": [8.64, 7.73, 9.94], "Ge9": [4.71, 5.67, 8.75], "Ge11": [6.27, 4.23, 6.5], "Ge12": [1.66, 4.73, -0.19], "Ge13": [11.33, 9.63, 1.48], "Ge14": [11.31, 7.29, -0.6], "Ge16": [6.14, 8.57, 0.95], "Ge17": [4.85, 2.4, 4.34], "Ge18": [1.88, 12.0, 1.42], "Ge19": [2.8, 9.23, 9.95], "Ge20": [6.94, 7.16, 7.16], "Ge23": [3.99, 11.81, 5.58], "Ge24": [1.75, 6.14, 7.62], "Ge25": [4.13, 10.26, 2.74], "Ge26": [8.71, 8.96, 5.35], "Ge27": [9.19, 0.71, 7.87], "Ge29": [2.93, 0.24, 11.04], "Ge30": [4.11, 6.58, 11.5], "Ge31": [6.24, 11.72, 8.03], "Ge32": [11.04, 10.68, 6.45], "Ge33": [8.31, 6.58, 0.4], "Ge34": [1.1, 2.3, 9.77], "Ge35": [9.96, 2.61, 10.28], "O36": [4.4, 1.05, 11.53], "O37": [2.92, 5.65, 12.31], "O38": [9.61, 7.8, 4.36], "O39": [3.24, 8.58, 5.68], "O40": [5.39, 7.09, 7.94], "O41": [9.09, 0.77, 3.38], "O42": [11.04, 9.02, -0.09], "O43": [8.49, 9.45, 10.27], "O44": [2.21, 0.96, 9.61], "O45": [1.85, 5.26, 6.13], "O46": [5.23, 11.4, 6.71], "O47": [8.31, 10.38, 4.43], "O48": [10.65, 11.75, 7.77], "O49": [1.58, 1.23, 2.73], "O50": [0.7, 10.78, 1.7], "O51": [10.01, 6.64, 0.51], "O52": [7.12, 5.73, 6.19], "O53": [7.6, 5.04, 0.82], "O54": [6.09, 9.43, 11.79], "O55": [7.2, 8.43, 6.0], "O56": [7.16, 11.96, 11.16], "O58": [11.51, 1.87, 10.56], "O59": [11.7, 8.13, 2.32], "O60": [10.3, 7.24, 10.09], "O61": [5.07, 5.55, 10.45], "O62": [7.55, 3.1, 6.78], "O64": [4.63, 11.18, 4.09], "O65": [0.17, 5.58, -0.37], "O66": [6.38, 1.6, 4.03], "O67": [5.8, 1.11, 9.09], "O68": [3.31, 10.61, 10.91], "O69": [1.06, 7.52, 10.92], "O70": [10.32, 4.28, 6.5], "O71": [7.61, 2.41, 1.7], "O72": [0.68, 8.3, 4.86], "O73": [1.68, 3.67, 1.2], "O74": [7.65, 6.8, 11.02], "O76": [3.98, 2.77, 2.87], "O77": [3.79, 7.87, 10.37], "O78": [5.25, 3.92, 5.13], "O79": [3.9, 1.48, 5.47], "O80": [1.78, 7.84, 7.71], "O81": [5.01, 7.29, 0.66], "O82": [5.63, 9.53, 2.29], "O83": [9.85, 9.38, 6.61], "O84": [9.35, 2.99, 11.85], "O85": [0.55, 2.88, 8.19], "O86": [3.5, 11.36, 1.55], "O87": [1.76, 0.7, 0.03], "O89": [2.5, 11.11, 6.03], "O92": [9.68, 1.6, 6.44], "O93": [8.25, 7.29, 8.3], "O94": [8.93, 1.52, 9.38], "O95": [2.85, 9.08, 2.92], "O97": [8.73, 3.33, 4.26], "O98": [7.64, 7.83, 1.42], "O99": [9.94, 10.4, 2.18], "O100": [1.12, 8.88, 10.44], "O101": [10.08, 4.06, 9.31], "O102": [12.03, 5.76, 8.19], "O103": [7.85, 11.81, 7.36], "O104": [1.92, 3.55, 10.65], "O105": [3.14, 9.9, 8.39], "O106": [11.61, 5.85, 4.07], "Ag108": [-0.49, 8.29, 8.49]}}, {"charge": "−2", "unpaired_electrons": 1, "carriers": "on or beside the defect", "lowest_of_the_charges_tried_at_fermi_levels": "above 4.26 eV", "formation_energy_in_r2scan_ev": 11.42, "correction_included_in_hse06_ev": 0.85, "bonds_of_the_added_Ag": "O at 2.02, O at 2.03, O at 2.12 Å", "atoms_with_most_spin": [{"atom": "Ag108", "spin": 0.48}, {"atom": "O69", "spin": 0.26, "from_the_added_atom_angstrom": 2.1, "bonds": "Ge at 1.70, Ag at 2.12 Å"}, {"atom": "O100", "spin": 0.13, "from_the_added_atom_angstrom": 2.0, "bonds": "Ge at 1.69, Ag at 2.02 Å"}], "other_minima": [{"uncorrected_energy_over_this_in_hse06_ev": 1.87, "unpaired_electrons": 1, "carriers": "some spread over the cell"}], "unpaired_electrons_tried_in_either_method": [1], "starts": {"HSE06": 2, "r²SCAN": 13}, "largest_force_ev_per_angstrom": 0.021, "relaxed_positions_of_atoms_that_moved_over_0.15_angstrom": {"Ge1": [2.44, 2.76, 2.5], "Ge2": [2.18, 9.23, 6.77], "Ge3": [2.55, 7.96, 4.18], "Ge4": [8.93, 3.19, 6.13], "Ge5": [11.31, 7.57, 3.93], "Ge6": [11.04, 4.37, 8.15], "Ge7": [5.99, 1.21, 10.86], "Ge8": [8.43, 7.82, 9.48], "Ge9": [4.47, 6.09, 8.43], "Ge11": [6.19, 4.26, 6.77], "Ge12": [1.92, 4.89, -0.03], "Ge14": [11.67, 7.16, -0.22], "Ge15": [7.8, 3.4, 0.38], "Ge16": [6.27, 8.6, 0.86], "Ge17": [4.81, 2.33, 4.61], "Ge18": [2.12, 11.77, 1.38], "Ge19": [2.52, 9.52, 9.88], "Ge20": [6.64, 7.24, 6.77], "Ge21": [1.4, 5.12, 4.39], "Ge22": [7.83, 2.09, 3.49], "Ge23": [3.92, 11.63, 5.67], "Ge24": [1.57, 5.95, 7.28], "Ge26": [8.74, 8.93, 5.23], "Ge27": [9.26, 0.7, 7.91], "Ge29": [2.99, 0.38, 10.94], "Ge30": [4.02, 7.04, 11.37], "Ge31": [6.25, 11.78, 8.02], "Ge32": [10.97, 10.63, 6.45], "Ge33": [8.44, 6.56, 0.07], "Ge34": [0.95, 2.56, 9.91], "Ge35": [9.94, 2.57, 10.41], "O36": [4.44, 1.07, 11.63], "O37": [3.34, 5.47, 11.68], "O38": [9.88, 7.65, 4.9], "O39": [3.33, 8.89, 5.42], "O40": [4.92, 7.0, 6.99], "O41": [8.98, 0.81, 3.51], "O42": [11.56, 8.92, 0.07], "O43": [8.46, 9.42, 10.3], "O44": [2.34, 1.55, 9.79], "O45": [1.63, 4.69, 6.05], "O46": [5.36, 11.39, 6.61], "O47": [8.51, 10.1, 3.95], "O48": [10.74, 11.76, 7.76], "O49": [1.86, 1.12, 2.56], "O50": [1.09, 10.5, 1.95], "O51": [10.15, 6.39, 0.21], "O52": [7.17, 5.64, 6.28], "O53": [7.69, 5.1, 0.68], "O54": [6.02, 9.5, 11.74], "O55": [7.14, 8.32, 5.51], "O56": [7.18, 11.99, 11.15], "O57": [2.8, 5.66, 8.47], "O58": [11.48, 1.79, 10.63], "O59": [10.81, 8.29, 2.43], "O60": [9.89, 7.46, 8.74], "O61": [4.95, 6.85, 9.91], "O62": [7.41, 3.05, 7.01], "O64": [4.37, 11.13, 4.06], "O66": [6.34, 1.57, 4.24], "O67": [5.74, 1.15, 9.12], "O68": [3.53, 10.97, 10.02], "O69": [0.35, 6.9, 10.48], "O70": [10.05, 4.38, 6.7], "O71": [7.47, 2.58, 1.87], "O72": [0.87, 8.51, 4.16], "O73": [2.38, 3.49, 0.93], "O74": [7.86, 6.66, 10.68], "O75": [0.42, 9.58, 6.94], "O76": [4.08, 2.82, 3.1], "O77": [3.0, 8.43, 11.19], "O78": [5.1, 3.81, 5.49], "O79": [3.77, 1.33, 5.58], "O80": [1.64, 7.42, 6.43], "O81": [5.12, 7.35, 0.53], "O82": [5.92, 9.52, 2.3], "O83": [9.46, 9.72, 6.6], "O84": [9.33, 2.79, 12.01], "O85": [0.36, 3.0, 8.31], "O86": [3.73, 11.1, 1.43], "O87": [1.82, 0.31, -0.07], "O88": [1.36, 3.62, 3.55], "O89": [2.53, 11.05, 6.49], "O90": [5.37, 4.58, 8.26], "O92": [9.66, 1.67, 6.51], "O93": [7.14, 7.81, 8.31], "O94": [8.96, 1.51, 9.42], "O95": [3.33, 8.62, 2.76], "O96": [2.67, 6.23, 3.89], "O97": [8.57, 3.38, 4.43], "O98": [7.85, 7.88, 1.07], "O99": [10.29, 10.96, 1.93], "O100": [0.9, 9.98, 9.98], "O101": [10.02, 4.11, 9.57], "O102": [11.9, 5.84, 8.01], "O103": [7.86, 11.91, 7.39], "O104": [1.13, 4.04, 10.79], "O105": [2.94, 8.84, 8.32], "O106": [11.71, 5.88, 3.98], "Ag108": [-0.41, 8.56, 9.4]}}]}